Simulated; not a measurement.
{"formula": "SrCa5P4", "space_group": "C2/m", "property": "band gap", "method": {"name": "HSE06, without phonons or spin–orbit coupling, but for the values that name the coupling", "program": "our DFT code", "known_error": "In our tests on 150 semiconductors to which it gave 1 to 4 eV, HSE06 missed the measured gap by 0.3 eV on average, and was up to about 1 eV too narrow in ionic ones."}, "notes": ["HSE06's band edges were sought on its k-mesh, at points where the ground state's bands lie at or near their edges, and where its own levels pointed to a narrower gap. So a place that symmetry doesn't fix is usually taken from those bands, and is only rough.", "Coordinates of k are in the reciprocal axes of the conventional cell."], "values": {"band_gap_eV": 1.24, "gap_type": "indirect", "valence_top_at": "zone-boundary point k = (1, 0, 0)", "conduction_bottom_at": "near k = (1, 0.39, 0)", "least_direct_gap_eV": 1.43, "least_direct_gap_at": "zone-boundary point k = (1, 0, 0)", "band_gap_with_spin_orbit_eV": 1.24}, "structure": {"cell": {"a": 16.436, "b": 4.583, "c": 7.246, "beta": 95.22}, "sites": [["Sr", "2a", 0, 0, 0], ["Ca", "2c", 0, 0, 0.5], ["Ca", "4i", 0.3286, 0, 0.0065], ["Ca", "4i", 0.341, 0, 0.5245], ["P", "4i", 0.1909, 0, 0.2435], ["P", "4i", 0.463, 0, 0.2608]], "relaxed_in": "r²SCAN+rVV10", "starting_structure": "a calculated one from the Alexandria database"}, "ground_state": {"method": "r²SCAN+rVV10", "program": "our DFT code", "energy_above_hull_meV_per_atom": 85, "band_gap_eV": 0.8, "magnetic_order": "none"}, "repeats": [{"of": "relaxation and ground state", "report": ["VASP relaxed SrCa₅P₄ again in r²SCAN+rVV10, from our DFT code's structure but with its own starting spins, with VASP's own PAW files and energies of the elements. Our DFT code's values are in brackets.", "It has space group C2/m, with a = 16.419 Å (16.436 Å), b = 4.579 Å (4.583 Å), c = 7.238 Å (7.246 Å), β = 95.17° (95.22°), and no atom shifted by more than 0.001 Å within the cell.", "Formation energy: −1.256 eV per atom (−1.257).", "Volume: 27.09 Å³ per atom (27.18).", "Gap in HSE06: 1.24 eV (1.24).", "Gap in r²SCAN+rVV10: 0.80 eV (0.80).", "For the gap, VASP ran HSE06 on a coarse k-mesh. Its gap is corrected by the change in our DFT code's from that mesh to the ground state's, which is under 0.01 eV."], "run_times": {"this_calculation": ["The learned potential PET-OMat, finite-difference Hessian to precondition DFT's relaxation (10 atoms): 9 s on 4 vCPUs (AMD EPYC).", "Our DFT code, HSE06 single point with band energies (10 atoms, 10 k-points, bands at 2 k-points): 8 s on 16 vCPUs (AMD EPYC)."]}}, {"of": "a study of the band edges with spin–orbit coupling", "report": ["VASP calculated the crystal again in r²SCAN with spin–orbit coupling, self-consistently and with no atom moved. VASP's levels were taken at the k-points of our DFT code's edges. The bands without the coupling are our DFT code's.", "Band gap with the coupling: 0.84 eV, indirect, from the zone-boundary point k = (1, 0, 0) to a point near k = (0.97, 0.39, 0). Here k is in the reciprocal axes of the conventional cell.", "Without the coupling, neither edge is a threefold level that lies clear of the other bands, so no split-off energy is given.", "The crystal has an inversion, which with time reversal keeps every level twofold, so no band's spins are split."]}], "notes_on_the_results": {"notes": ["Spin–orbit coupling doesn't change the gap in r²SCAN on this structure, and so is taken not to change HSE06's."]}, "run_times": {"this_property": ["Our DFT code, HSE06 single point with band energies (10 atoms, 64 k-points, bands at 4 k-points): 18 s on 16 vCPUs (AMD EPYC).", "Our DFT code, r²SCAN single point, 2 runs (10 atoms): 7 s (36 k-points) and 14 s (162 k-points) on 4 vCPUs (AMD EPYC).", "Our DFT code, r²SCAN single point with band energies (10 atoms, 120 k-points, bands at 159 k-points): 9 s on 16 vCPUs (AMD EPYC).", "Our DFT code, r²SCAN single point with band energies, 2 runs (10 atoms, 120 k-points): 16 s (bands at 24 k-points) and 16 s (bands at 15 k-points) on 4 vCPUs (AMD EPYC).", "Our DFT code, r²SCAN+SOC single point with band energies (10 atoms, 60 k-points, with a search for the band edges over many further k-points): 14 s on 16 vCPUs (AMD EPYC).", "Together these used 14 vCPU-minutes.", "Of these, the runs added for a study of the band edges with spin–orbit coupling (methods run: r²SCAN, r²SCAN+SOC) used 9.7 vCPU-minutes.", "A calculation may also rest on runs that weren't added for it."]}}